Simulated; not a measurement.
{"material": "amorphous SiO₂/largely crystalline HfO₂ with an oxide layer of 75% Lu and 25% Pm", "family": "dipole layers between amorphous silica and largely crystalline hafnia", "design": {"dopant": "Pm", "codopant": "Lu", "share": 75}, "added_cations_1e14_per_cm2": {"Lu": 5.44, "Pm": 1.81}, "method": "Learned potentials made this structure. NEP89 quenched the two films, and PET-MAD relaxed them, and then, with every mass set to 25 u, melted the middle of the stack at 5000 K, held it at 3200 K for 4.5 ps, cooled it to 1400 K in 9 ps and then to 100 K, and relaxed it. r²SCAN in our DFT code at 500 eV (PAW, Γ point, dipole correction) then relaxed it for up to 12 steps, towards 0.12 eV/Å. Atoms tagged 0 stayed where the potentials put them, and those tagged 2 moved as one body. The undoped stacks' and crystalline oxides' values were calculated beforehand in our DFT code, with the same PAW files. A threshold shift is the vacuum step of a blank, which is the same stack with a layer of HfO₂, less this stack's. The learned potential is poor for open 4f shells, so it melted La in place of Pm, and only the DFT relaxation tells the two apart. There Pm is trivalent, with its 4f electrons held in the core, so their levels are left out of the gap.", "check_against_measurements": "This method missed its check: for six elements, differences between mean shifts were 0.32 V off, where 0.25 was allowed and predicting no change gives 0.44. That supports a large change's direction, and not its size. The other quantities are unchecked. No measured shift was compared for Lu. No measured shift was compared for Pm.", "limits": "There is no silicon channel, gate metal or fixed charge, and the layer was put at the interface by hand. The potentials have no explicit long-range electrostatics. PET-MAD's energies favour large dipoles more than r²SCAN's do, so it probably exaggerates differences between layers. The slab's free faces can set its gap. The melt's height is fixed by an assumed volume for each oxide, which the added thickness mostly repeats.", "note": "This is one small glass. Its step scatters from glass to glass by 0.6 to 1.2 V, depending on the layer, so only the mean of many is a prediction. A state's shares are as our DFT code divides it among the atoms, and another division would give other shares.", "caution": "Some of these results are doubtful; see the notes after them.", "zero_of_the_shifts": "The blank only adds HfO₂ to HfO₂, which should shift nothing, yet its vacuum step lies 0.26 ± 0.05 V from that of the stack with no layer, for an unknown cause. So the zero of these shifts is unsure by about that much, and those from the blank were mostly more negative than the measured ones.", "threshold_shift_of_all_cells_V": {"mean": -0.288, "standard_error": 0.068, "cells": 128, "mean_from_the_stack_with_no_layer": -0.024}, "r2SCAN": {"vacuum_step_hafnia_less_silica_eV": -0.944, "slab_gap_eV": 4.252, "highest_filled_state_shares": {"Si": 0.01, "O": 0.87, "Hf": 0.01, "Lu": 0.11, "Pm": 0.01}, "lowest_empty_state_shares": {"Si": 0.0, "O": 0.39, "Hf": 0.6, "Lu": 0.0, "Pm": 0.0}, "threshold_shift_V": 0.093, "largest_force_left_eV_per_angstrom": 0.099, "dopants": {"Lu": {"effective_coordination_number": 5.17, "oxygen_bond_angstrom": 2.213, "share_of_its_oxygens_on_Si": 0.44, "share_of_its_oxygens_on_Hf": 0.48}, "Pm": {"effective_coordination_number": 5.35, "oxygen_bond_angstrom": 2.379, "share_of_its_oxygens_on_Si": 0.27, "share_of_its_oxygens_on_Hf": 0.64}}, "Si_O_Si_bridges": 44, "oxygens_on_one_Si": 8, "O_O_bonds": 0}, "structure_from_the_learned_potentials": {"cell_angstrom": [10.5, 10.5, 29.0], "elements": "Si O Si O O O O O O Si O O O O Si Si O Si O Si O O O O Si O Si Si O O Si O O Si Si Si O O O Si O Si O O O Si Si Si Si O O O O O O O O O O O Si Si O O Si O O Si O O O O O O O Hf Hf O O Hf O O O Hf O O Hf O Hf O O Hf O Hf O O Hf Hf O O Hf O O Hf O O O O Hf Hf Hf O O O O O Hf O Hf O O O O O O O O Hf Hf O O O Hf Hf Hf O O O O O O Hf Hf O O O Lu Lu Pm O Lu Lu Lu Lu O O O O O Pm O O O O", "tags": "00010100001101010001111001111001111101100101001000011001000111011110001111212111112121212121211111221211212122221112212222211211122122121222122211111111111111111111", "positions_angstrom": [[9.522, 5.212, 6.366], [1.116, 10.161, 7.577], [8.882, 2.516, 6.36], [2.19, 9.112, 11.618], [2.77, 6.05, 5.534], [1.331, 1.83, 14.175], [8.828, 3.955, 5.583], [6.67, 3.954, 8.932], [2.35, 8.626, 5.652], [1.227, 9.735, 5.987], [8.515, 8.256, 12.716], [8.384, 5.58, 12.735], [7.623, 1.512, 6.092], [4.578, 8.263, 10.023], [9.323, 7.994, 6.306], [3.251, 4.45, 9.126], [2.025, 3.406, 5.272], [4.542, 7.228, 8.817], [2.175, 1.933, 7.322], [2.923, 10.428, 11.006], [6.936, 9.521, 10.225], [0.669, 1.85, 9.394], [2.496, 1.168, 11.908], [5.944, 7.46, 7.998], [6.15, 8.318, 6.618], [5.252, 5.123, 16.002], [9.116, 6.923, 12.087], [10.03, 7.807, 9.448], [2.728, 0.214, 9.445], [8.635, 5.38, 7.734], [1.447, 2.0, 5.865], [4.556, 10.446, 11.199], [6.194, 2.272, 10.891], [7.829, 4.159, 13.379], [1.809, 2.404, 12.717], [0.457, 3.304, 10.165], [1.71, 0.561, 5.144], [4.2, 3.155, 9.482], [6.244, 3.764, 13.576], [3.375, 7.465, 6.102], [9.518, 6.581, 5.524], [7.579, 1.78, 11.703], [7.717, 8.217, 6.198], [4.163, 5.769, 9.468], [3.365, 7.484, 7.728], [2.111, 4.739, 6.248], [1.563, 7.5, 11.521], [8.258, 4.146, 8.709], [6.875, 0.624, 7.259], [3.033, 4.495, 7.543], [9.944, 7.774, 7.812], [6.963, 0.851, 12.868], [0.637, 3.024, 11.775], [5.924, 9.937, 6.711], [8.842, 2.826, 7.957], [9.643, 9.343, 9.862], [4.935, 7.755, 5.647], [0.576, 4.932, 6.746], [10.242, 9.147, 5.618], [1.058, 7.484, 9.945], [8.309, 10.213, 9.697], [5.737, 2.685, 9.371], [5.98, 1.523, 8.251], [9.029, 6.903, 10.403], [5.553, 9.162, 10.939], [9.492, 4.045, 9.894], [8.364, 3.877, 14.907], [1.67, 0.915, 8.474], [10.326, 1.927, 5.988], [8.086, 10.448, 8.104], [1.778, 4.248, 9.8], [2.804, 6.769, 12.194], [1.646, 9.899, 16.787], [8.5, 1.052, 10.588], [1.412, 4.805, 23.851], [2.389, 8.004, 16.226], [8.417, 6.25, 22.321], [3.854, 7.071, 15.051], [9.898, 4.055, 17.896], [1.212, 0.045, 18.593], [1.344, 6.327, 15.982], [1.722, 8.828, 19.495], [6.66, 2.414, 21.845], [6.56, 2.754, 19.58], [1.405, 2.362, 23.789], [8.401, 6.802, 20.132], [3.161, 3.657, 23.428], [9.831, 9.485, 18.814], [6.662, 3.664, 23.432], [6.495, 1.422, 18.036], [4.915, 10.056, 23.848], [3.24, 7.396, 19.727], [10.159, 7.657, 21.83], [10.354, 7.749, 19.72], [8.424, 3.994, 20.05], [1.396, 6.428, 20.219], [8.332, 0.335, 18.146], [1.241, 5.2, 17.737], [6.665, 10.384, 22.035], [8.418, 10.062, 23.846], [6.462, 7.763, 19.742], [3.165, 5.128, 22.036], [7.126, 3.893, 17.855], [3.217, 2.524, 19.713], [10.162, 10.383, 22.024], [4.692, 8.839, 19.794], [3.16, 2.407, 21.84], [10.104, 6.531, 18.17], [4.915, 0.999, 22.326], [10.165, 8.911, 23.414], [1.413, 0.996, 22.313], [10.154, 2.411, 21.834], [4.263, 8.713, 17.048], [10.284, 1.484, 18.112], [4.948, 1.234, 20.224], [8.413, 2.369, 23.797], [4.915, 6.247, 22.324], [1.318, 1.308, 20.242], [3.166, 8.91, 23.418], [6.675, 7.662, 21.839], [3.169, 7.656, 21.835], [3.167, 10.38, 22.027], [4.909, 4.808, 23.856], [2.223, 9.083, 14.567], [1.721, 3.75, 16.453], [1.414, 7.614, 23.783], [2.922, 6.491, 17.96], [8.364, 5.313, 18.534], [5.486, 7.1, 16.432], [8.425, 7.618, 23.796], [6.664, 5.135, 22.042], [7.0, 9.374, 18.638], [8.413, 1.003, 22.319], [1.414, 6.242, 22.317], [10.17, 2.801, 19.681], [4.908, 2.365, 23.802], [6.649, 8.035, 15.28], [4.92, 7.615, 23.794], [8.414, 4.812, 23.853], [10.164, 5.129, 22.032], [4.962, 6.391, 20.237], [6.67, 8.912, 23.424], [10.16, 3.658, 23.424], [1.416, 10.056, 23.838], [8.385, 3.019, 12.322], [3.11, 3.34, 12.952], [6.297, 3.334, 15.938], [2.85, 0.578, 15.27], [3.18, 4.733, 14.903], [1.559, 3.745, 19.354], [4.91, 1.908, 13.149], [3.754, 8.364, 13.358], [4.965, 10.408, 18.433], [7.147, 9.308, 13.751], [5.748, 8.47, 12.367], [8.423, 1.391, 19.984], [4.774, 3.638, 19.362], [6.746, 6.649, 18.052], [4.396, 10.469, 13.956], [10.075, 2.536, 15.89], [8.526, 0.845, 16.239], [4.465, 2.324, 15.246], [3.073, 1.097, 18.24], [0.239, 7.034, 12.355]]}, "structure_after_r2SCAN": {"cell_angstrom": [10.5, 10.5, 29.0], "elements": "Si O Si O O O O O O Si O O O O Si Si O Si O Si O O O O Si O Si Si O O Si O O Si Si Si O O O Si O Si O O O Si Si Si Si O O O O O O O O O O O Si Si O O Si O O Si O O O O O O O Hf Hf O O Hf O O O Hf O O Hf O Hf O O Hf O Hf O O Hf Hf O O Hf O O Hf O O O O Hf Hf Hf O O O O O Hf O Hf O O O O O O O O Hf Hf O O O Hf Hf Hf O O O O O O Hf Hf O O O Lu Lu Pm O Lu Lu Lu Lu O O O O O Pm O O O O", "tags": "00010100001101010001111001111001111101100101001000011001000111011110001111212111112121212121211111221211212122221112212222211211122122121222122211111111111111111111", "positions_angstrom": [[9.522, 5.212, 6.366], [1.116, 10.161, 7.577], [8.882, 2.516, 6.36], [2.136, 9.187, 11.571], [2.77, 6.05, 5.534], [1.23, 1.958, 14.132], [8.828, 3.955, 5.583], [6.67, 3.954, 8.932], [2.35, 8.626, 5.652], [1.227, 9.735, 5.987], [8.488, 8.365, 12.726], [8.32, 5.69, 12.685], [7.623, 1.512, 6.092], [4.592, 8.276, 10.017], [9.323, 7.994, 6.306], [3.242, 4.46, 9.125], [2.025, 3.406, 5.272], [4.542, 7.228, 8.817], [2.175, 1.933, 7.322], [2.902, 10.492, 11.01], [6.921, 9.581, 10.204], [0.656, 1.859, 9.37], [2.512, 1.248, 11.923], [5.944, 7.46, 7.998], [6.15, 8.318, 6.618], [5.066, 5.27, 15.874], [9.073, 7.032, 12.077], [10.02, 7.851, 9.448], [2.75, 0.267, 9.444], [8.635, 5.38, 7.734], [1.447, 2.0, 5.865], [4.53, 10.468, 11.202], [6.154, 2.292, 10.868], [7.77, 4.266, 13.301], [1.754, 2.49, 12.682], [0.44, 3.321, 10.125], [1.71, 0.561, 5.144], [4.182, 3.157, 9.456], [6.188, 3.872, 13.486], [3.375, 7.465, 6.102], [9.518, 6.581, 5.524], [7.554, 1.853, 11.67], [7.717, 8.217, 6.198], [4.162, 5.773, 9.47], [3.365, 7.484, 7.728], [2.111, 4.739, 6.248], [1.535, 7.57, 11.517], [8.258, 4.146, 8.709], [6.875, 0.624, 7.259], [3.033, 4.495, 7.543], [9.944, 7.774, 7.812], [6.942, 0.958, 12.852], [0.571, 3.043, 11.73], [5.924, 9.937, 6.711], [8.842, 2.826, 7.957], [9.654, 9.396, 9.858], [4.935, 7.755, 5.647], [0.576, 4.932, 6.746], [10.242, 9.147, 5.618], [1.041, 7.51, 9.938], [8.31, 10.254, 9.7], [5.72, 2.698, 9.348], [5.98, 1.523, 8.251], [8.986, 6.987, 10.396], [5.549, 9.203, 10.924], [9.488, 4.075, 9.872], [8.311, 4.0, 14.825], [1.67, 0.915, 8.474], [10.326, 1.927, 5.988], [8.086, 10.448, 8.104], [1.764, 4.263, 9.784], [2.783, 6.863, 12.196], [1.368, 10.113, 16.576], [8.485, 1.111, 10.571], [1.235, 5.179, 23.603], [2.137, 8.226, 16.031], [8.24, 6.624, 22.073], [3.62, 7.185, 14.956], [9.71, 4.338, 17.632], [1.023, 0.345, 18.359], [1.08, 6.574, 15.742], [1.535, 9.167, 19.292], [6.483, 2.788, 21.597], [6.381, 3.076, 19.349], [1.228, 2.736, 23.54], [8.233, 7.147, 19.903], [2.984, 4.031, 23.179], [9.645, 9.813, 18.605], [6.485, 4.038, 23.184], [6.32, 1.765, 17.732], [4.738, 10.43, 23.6], [3.057, 7.747, 19.476], [9.982, 8.031, 21.582], [10.178, 8.073, 19.487], [8.3, 4.351, 19.85], [1.228, 6.778, 19.99], [8.162, 0.632, 17.892], [1.025, 5.476, 17.454], [6.488, 10.758, 21.786], [8.241, 10.436, 23.598], [6.288, 8.096, 19.516], [2.988, 5.502, 21.788], [6.949, 4.22, 17.702], [3.037, 2.839, 19.446], [9.984, 10.757, 21.776], [4.531, 9.185, 19.588], [2.983, 2.781, 21.592], [9.931, 6.842, 17.947], [4.738, 1.373, 22.078], [9.988, 9.285, 23.166], [1.236, 1.37, 22.065], [9.976, 2.785, 21.586], [4.006, 8.978, 16.886], [10.1, 1.792, 17.86], [4.772, 1.565, 19.956], [8.236, 2.743, 23.549], [4.738, 6.62, 22.076], [1.152, 1.64, 19.986], [2.989, 9.283, 23.17], [6.498, 8.036, 21.591], [2.991, 8.03, 21.587], [2.99, 10.754, 21.779], [4.732, 5.182, 23.608], [2.17, 9.322, 14.387], [1.543, 3.999, 16.198], [1.237, 7.988, 23.535], [2.711, 6.766, 17.727], [8.207, 5.64, 18.325], [5.2, 7.243, 16.328], [8.247, 7.992, 23.548], [6.487, 5.509, 21.794], [6.82, 9.697, 18.392], [8.236, 1.377, 22.071], [1.237, 6.616, 22.069], [9.996, 3.13, 19.433], [4.731, 2.738, 23.553], [6.366, 8.15, 15.163], [4.743, 7.989, 23.546], [8.237, 5.186, 23.604], [9.986, 5.503, 21.784], [4.772, 6.742, 19.985], [6.493, 9.286, 23.176], [9.983, 4.032, 23.175], [1.239, 10.43, 23.59], [8.335, 3.127, 12.249], [3.014, 3.482, 12.88], [6.175, 3.483, 15.844], [2.808, 0.753, 15.255], [3.087, 4.87, 14.758], [1.384, 4.057, 19.099], [4.851, 2.019, 13.087], [3.764, 8.504, 13.318], [4.803, 10.709, 18.192], [7.137, 9.465, 13.78], [5.769, 8.559, 12.362], [8.226, 1.737, 19.724], [4.584, 3.963, 19.133], [6.561, 6.933, 17.875], [4.431, 10.617, 13.985], [10.002, 2.733, 15.706], [8.398, 1.012, 15.975], [4.322, 2.546, 15.136], [2.889, 1.384, 17.93], [0.199, 7.123, 12.341]]}, "notes_on_the_results": {"known_limit": "Where our DFT code holds a lanthanide's 4f shell in the core, it uses pslibrary's PAW files with an added f projector. That projector was set by agreement with VASP, so a repeat in VASP isn't wholly independent. "}, "run_times": ["melt and quench of 2 cells with the learned potential PET-MAD, 64 runs (164 atoms): 2,552 to 5,030 s each on 4 vCPUs (AMD EPYC, Intel Xeon).", "r²SCAN relaxation in our DFT code, 128 runs (164 atoms): 147 to 1,136 s each on 16 vCPUs (AMD EPYC, Intel Xeon).", "HSE06 single point in our DFT code, 4 runs (164 atoms): 464 to 1,301 s each on 16 vCPUs (AMD EPYC, Intel Xeon)."]}